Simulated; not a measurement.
{"fragment": "Ti(HF)(NH)", "formula": "TiH2NF", "face": "TiN(100)", "about": "Part of a network of reactions for the thermal atomic layer deposition of TiN on itself. The slab was cut from the crystal at rev-vdW-DF2's lattice (a = 4.230 Å), and is 6.4 Å thick, with its lowest 50% of atoms held and N and Ti outermost. In rev-vdW-DF2 it had the lowest surface energy of 6 endings with the film's own formula, of 6 low-index faces that aren't polar, each in its smallest cell. In rev-vdW-DF2's tests of this slab with Cl, CO and an adatom, a finer k-mesh than the energies' moved an energy of adsorption by up to 0.03 eV (1.4%), a wider cell (where the site was the same) by 0.010 eV (0.5%), and more held layers by 0.12 eV (6.2%), where the percentages are of those energies' mean size. Its low work function can bring the program's warning of density in the vacuum, but 7.5 Å more vacuum moved the energies of NH₃, NH₂ and Br by under 0.001 eV (0.1% of their binding). Vibrations are taken on a rigid slab, so by the reduced mass the stretch of a bond to one of its N, other than H's, can be a quarter or more too low.", "method": "Plane-wave PAW DFT. rev-vdW-DF2 made the structures and vibrations, from starts that learned potentials proposed, and r²SCAN+rVV10, optB88-vdW and RPBE are single points on those structures. optB88-vdW is close kin to rev-vdW-DF2, so their agreement shows little, and RPBE has no dispersion, so it binds large fragments too weakly. A star marks what is adsorbed. Each fragment is alone in its cell on a clean face, where a film that grows is crowded and rough. Energies are electronic, with no zero-point energy unless they say so. The slab is Ti48N48, with its lowest 48 atoms held, in a cell of 1.07 nm² by 25 Å, with a dipole correction. Its k-mesh is 2×2 shifted for structures and 3×3 for energies, which are extrapolated from a Gaussian smearing of 0.2 eV. Each energy had a search for lower electronic states. rev-vdW-DF2's also tested for a magnet, and the other methods have spin only where it found one. Free molecules and solids were relaxed in rev-vdW-DF2 too, in cells and meshes of their own, and each method has one cutoff for them and the slab. Atoms count as bonded within 1.22 times the sum of their covalent radii plus 0.1 Å, and hollows of different stacking aren't told apart. Wavenumbers are with the slab held still, so by the reduced mass the stretch of a bond to one of its atoms is too low, by up to about half where that atom is much the lighter.", "search": "The learned potential PET-MAD relaxed 112 starts, which were made by docking it at random sites. It then tried 64 changes to the lowest. Another learned potential relaxed 144 more starts. DFT relaxed 3 of the proposed structures.", "known_errors": ["Against 9 binding energies of H, O and small molecules on Ru, Rh and Ir, derived from measurements, the mean absolute error was 0.33 eV (29% of the mean size) in rev-vdW-DF2, 0.49 (43%) in r²SCAN+rVV10, 0.33 (29%) in optB88-vdW and 0.29 (25%) in RPBE. In rev-vdW-DF2, all of them were too strong. RPBE's error is mostly that of NH₃ and two alkanes, which it binds too weakly or not at all. In rev-vdW-DF2, 7 differences between them of over 0.2 eV (0.61 on average) were 25% off, and 100% had the right sign. So rev-vdW-DF2 missed our pass mark (0.2 eV and 25%, with differences under 50% off and 85% right in sign). Trends between faces are barely tested. No measured case had a halogen, a precursor or a large ligand, or was on Mo or a compound.", "In all 26 whole reactions that were checked against tabulated enthalpies (of metal halides, carbonyls and RuO₄), all four methods put the way from the gaseous precursor to the film too far uphill, by a mean 1.6 to 1.9 eV a molecule (47% to 57% of the mean size). Their spread doesn't show this error, and how it's shared among the steps is unknown.", "A random 75 early fragments were searched again, about three times as hard and from another seed. In rev-vdW-DF2 that found a state over 0.1 eV lower (3% of a mean formation energy) in 6 of them, by at most 0.8 eV. The larger ones among them had had about 50 to 65 starts on PET-MAD, where later ones have 112."], "first_starts_that_became_something_else_on_PET-MAD": {"Ti(NH)F* + H*": 77, "Ti(NH2)F*": 27, "TiH(NH)F*": 5}, "outcome": "No minimum was found in which it stays whole. In rev-vdW-DF2 the lowest of its starts relaxed to TiH(NH)F*.", "run_times": ["a search for a fragment's poses with the learned potential PET-MAD (101 atoms): 796 s on 16 vCPUs (Intel Xeon).", "relaxations with a learned potential, and not DFT (101 atoms): 32 s on one shared H100.", "rev-vdW-DF2 relaxation of a slab, 4 runs (96 to 101 atoms): 72 to 808 s each on 16 vCPUs (AMD EPYC, Intel Xeon).", "rev-vdW-DF2 single point on a slab, with a search for lower electronic states, 2 runs (96 atoms): 53 to 339 s each on 16 vCPUs (AMD EPYC, Intel Xeon).", "r²SCAN+rVV10 single point on a slab, with a search for lower electronic states (96 atoms): 141 s on 16 vCPUs (AMD EPYC).", "optB88-vdW single point on a slab, with a search for lower electronic states (96 atoms): 53 s on 16 vCPUs (AMD EPYC).", "RPBE single point on a slab, with a search for lower electronic states (96 atoms): 125 s on 16 vCPUs (Intel Xeon)."]}